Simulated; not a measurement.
{"formula": "Eu2FeVO6", "space_group": "P2_1/c", "property": "Mössbauer parameters", "of": {"nucleus": "151Eu"}, "method": {"name": "r²SCAN", "program": "dft", "known_error": "In our tests its isomer shifts missed 26 measured ones by 1.3 mm/s on average, of a range of 14."}, "notes": ["The parameters are for atoms at rest. Velocities are for the γ ray of 21.54 keV. They are calculated without the U, on the structure and in the magnetic order that r²SCAN+U gave. The coupling is eQVzz, for the ground level's tabulated quadrupole moment Q of +903 mb (Stone, IAEA, INDC(NDS)-0833, 2021).", "The isomer shift is against EuF₃, from the density at the nucleus by a straight line that is fitted to the measured shifts of 26 sites. It spreads the shifts of Eu(II) about half as widely again as they are measured. For Eu(III) it has held only in oxides and a fluoride. Beside Cl and Br, r²SCAN left that ion partly divalent, and its shift 4 mm/s too low. We haven't compared this nucleus's calculated couplings with measured ones.", "Spin–orbit coupling is left out, which can move the gradients at and beside Eu. In our tests it moved some heavy elements' by next to nothing, and Bi's in Bi₂Se₃ by over half.", "The gradients are those of the magnetic state, whose order, uneven filling of the orbitals or slight distortion can give a site a gradient or an asymmetry that the structure's symmetry forbids.", "In a metal, Eu that is really trivalent or of intermediate valence can come out too nearly divalent, with a shift that is several mm/s too low.", "The remaining notes are on the crystal's structure and ground state.", "r²SCAN can make the volume of a compound of divalent Eu 5% too small. It also binds trivalent Eu too weakly, by about 0.6 eV for each Eu atom beyond its usual error, in our test against measurement.", "r²SCAN+U can choose the wrong magnetic order, or give one to a crystal that really has none."], "caution": "The crystal's structure or ground state is in some doubt; see the notes after the results.", "structure": {"cell": {"a": 5.459, "b": 5.535, "c": 9.41, "beta": 125.67}, "sites": [["Eu", "4e", 0.2579, 0.0387, 0.7497], ["Fe", "2a", 0, 0, 0], ["V", "2d", 0.5, 0, 0.5], ["O", "4e", 0.1882, 0.0162, 0.2596], ["O", "4e", 0.2515, 0.7066, 0.0383], ["O", "4e", 0.3316, 0.2133, 0.0379]], "relaxed_in": "r²SCAN+U (U = 2.5 eV on Fe and 1 eV on V)", "starting_structure": "a guess, made by putting other elements into another crystal's structure, and relaxing or resizing it with learned potentials"}, "values": {"sites": {"Eu": {"isomer_shift_mm_per_s": -5.6, "quadrupole_coupling_mm_per_s": null}}}, "ground_state": {"method": "r²SCAN+U", "program": "dft", "energy_above_hull_meV_per_atom": 0, "magnetic_order": "ferrimagnetic"}, "notes_on_the_results": {"notes": ["At Eu the calculation gives a quadrupole coupling eQVzz of −13.17 mm/s, from Vzz = −10.5 at 43° to its shortest bond (to O) and η = 0.66, with Vzz in 10²¹ V/m².", "No quadrupole coupling is given as a value, since the f shell isn't half full, and this calculation can't be relied on for which of its orbitals are filled.", "No hyperfine field is given, since in our tests at Eu and Gd its contact part was 3 to 8 times the whole measured field.", "The remaining notes are on the crystal's structure and ground state.", "One compound that might be among its lowest competing phases, EuFe₅O₇ (structure by analogy, space group Cmcm, with 26 atoms in its primitive cell), went uncalculated, so the energy above the hull may be too low.", "The lowest calculated mixture of competing phases rests on the fitted energy of Fe, with which that metal's compounds are usually off by 0.1 eV for each of its atoms, and seldom by over 0.3. Alloys and other metal-rich compounds of Fe are left out in r²SCAN+U, and one of them might lower the mixture.", "Its Eu has a moment of about 6 μB, which marks it as trivalent, or nearly so. The real trivalent ion has no moment in its ground state, since its orbital moment, which is left out here, cancels its spin. r²SCAN+U also puts its one empty majority-spin 4f level at or just above the Fermi level, which closes any real gap or makes it far too narrow.", "The electrons with a U may settle in several states, and this is the lowest that a search found in this cell.", "r²SCAN puts europium's filled 4f states too high, which often closes a gap, and then makes its magnetic order unreliable. In that functional the crystal's electrons nearly fill whole bands, so the real one may well be a semiconductor."]}, "run_times": {"this_property": ["r²SCAN single point (20 atoms, 36 k-points, spin-polarised): 2.1 min on 4 vCPUs (Intel Xeon).", "r²SCAN single point (20 atoms, 392 k-points, spin-polarised): 3.3 min on 16 vCPUs (Intel Xeon).", "r²SCAN single point with electric field gradients, 2 runs (20 atoms, spin-polarised): 3.2 min (392 k-points) and 7.1 min (768 k-points) on 16 vCPUs.", "Together these used 3.8 vCPU-hours."]}}